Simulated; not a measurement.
{"formula": "In2BrCl", "space_group": "Amm2", "property": "relaxed structure and formation energy", "method": {"name": "r²SCAN+rVV10", "program": "dft", "known_error": "On layered crystals in our tests, it missed measured formation enthalpies by 0.08 eV per atom and volumes by 1.9% on average. Its competing phases and elements may have used any of our builds. Put on one zero, their energies agreed within 0.13 meV per atom in nine of ten, but about one magnetic run in fifty ended in another state."}, "notes": ["A learned potential took the relaxation's first steps, and DFT finished it. No distortion of lower symmetry was looked for, except any that an order of spins or orbitals brings, so the crystal may be unstable against one.", "The hull is built from a list of measured and predicted phases of these elements, in the same method. Most of those were relaxed by a learned potential and then loosely by DFT, which in a few left the potential's cell as it was.", "A label such as In1 counts that element's sites, in the structure's order.", "The formation energy is relative to fcc In, solid Br₂ and Cl₂ molecules.", "Our list of phases has no other structure of this formula, so none was compared."], "caution": "Some of these results are doubtful; see the notes after them.", "structure": {"cell": {"a": 4.474, "b": 4.395, "c": 12.1}, "sites": [["In", "2a", 0, 0, 0], ["In", "2b", 0.5, 0, 0.212], ["Br", "2a", 0, 0, 0.7558], ["Cl", "2b", 0.5, 0, 0.4452]], "relaxed_in": "r²SCAN+rVV10", "before_relaxation": {"source": "a calculated one from the Open Quantum Materials Database", "space_group": "Amm2", "cell": {"a": 4.599, "b": 4.503, "c": 12.327}, "sites": [["In", "2a", 0, 0, 0], ["In", "2b", 0.5, 0, 0.2212], ["Br", "2a", 0, 0, 0.7556], ["Cl", "2b", 0.5, 0, 0.4547]]}}, "values": {"formation_energy_eV_per_atom": -0.864, "energy_above_hull_meV_per_atom": 11, "cohesive_energy_eV_per_atom": 2.89, "band_gap_eV": 1.04, "gap_is_direct": false, "least_direct_gap_eV": 1.4, "density_g_per_cm3": 4.82, "volume_Å3_per_atom": 29.74, "magnetic_order": "none", "dimensions_of_bonding": 2, "is_polar": true, "nearest_neighbours_Å": {"In–Cl": 2.82, "In–Br": 2.95}, "neighbours": {"In1": "1 Br at 2.95 Å, 4 Cl at 3.20 Å and 2 In at 3.40 Å", "In2": "1 Cl at 2.82 Å, 4 Br at 3.18 Å and 2 In at 3.40 Å", "Br": "5 In (1 at 2.95 and 4 at 3.18 Å)", "Cl": "5 In (1 at 2.82 and 4 at 3.20 Å)"}, "lowest_mixture_of_other_formulas": [{"formula": "InBr", "space_group": "Cmcm", "share_of_atoms": 0.5, "formation_energy_eV_per_atom": -0.741, "structure_is_from": "the Materials Project"}, {"formula": "In7Cl9", "space_group": "Pa-3", "share_of_atoms": 0.444, "formation_energy_eV_per_atom": -1.137, "structure_is_from": "the Materials Project"}, {"formula": "In", "share_of_atoms": 0.056}], "energy_above_that_mixture_meV_per_atom": 11}, "notes_on_the_results": {"notes": ["Through its 1 Br and 4 Cl, In1 shares edges with 8 In, and corners with 4 In (In–Cl–In 156°). Through its 4 Br and 1 Cl, In2 shares edges with 8 In, and corners with 4 In (In–Br–In 161°).", "The strongest bonds, judged by their lengths, form layers, and the shortest contact between those is In–In at 3.40 Å.", "The relaxed crystal is itself among the listed phases, one from OQMD.", "No moments survive from a start with parallel spins.", "The band gap is indirect, from a point near k = (0, 0.53, 0) to a point near k = (0.33, 0, 1). The least direct gap lies at a point near k = (0, 0.46, 0). Here k is in the reciprocal axes of the conventional cell.", "At its size, the gap in r²SCAN+rVV10 is typically 20 to 40% too narrow, by our tests, and can be under half the real one."]}, "run_times": {"relaxation_and_ground_state": ["The learned potential PET-MAD, first guess at the structure, which DFT may not use (4 atoms): 14 s on 4 vCPUs (Intel Xeon).", "r²SCAN+rVV10 single point (4 atoms, 72 k-points, spin-polarised): 12 s on 4 vCPUs (Intel Xeon).", "r²SCAN+rVV10 relaxation, 2 runs (4 atoms): 16 s (324 k-points, 5 steps) and 22 s (72 k-points, 8 steps) on 4 vCPUs (Intel Xeon).", "r²SCAN+rVV10 single point with band energies, 3 runs (4 atoms, 72 k-points): from 6 s (bands at 28 k-points) to 11 s (bands at 106 k-points) on 4 vCPUs (Intel Xeon), summing to 26 s.", "Together these used 6.0 vCPU-minutes."]}}